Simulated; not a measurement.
{"formula": "CaCr2O7", "space_group": "P2_1", "property": "lattice thermal conductivity", "of": {"temperature_K": 600}, "method": {"name": "the phonons' Boltzmann equation with three-phonon, four-phonon and isotope scattering, and wave-like tunnelling between branches, on forces from r²SCAN", "program": "The DFT code, phono3py 4.13 and FourPhonon 1.3, with our own scripts for the force constants", "known_error": "In our tests near 300 K, some in PBEsol, crystals that were too anharmonic for this method or had imaginary modes came out at 0.3 to 4 times the measured value."}, "notes": ["The crystal is taken as perfectly ordered, and any mixing of its elements on one kind of site, as in a solid solution, would usually lower the conductivity, and greatly if their masses differ widely.", "An element's sites are numbered in the order in which the structure lists them.", "Wavevectors q are in the reciprocal axes of the conventional cell.", "The remaining notes are on the crystal's structure and ground state.", "In a chromate or an alkali metal's vanadate, the gap in r²SCAN can be too wide, as four were by 15 to 23% in our tests."], "caution": "Some of these results are doubtful; see the notes after them.", "structure": {"cell": {"a": 6.745, "b": 7.249, "c": 7.215, "beta": 104.95}, "sites": [["Ca", "2a", 0.1295, 0, 0.0324], ["Cr", "2a", 0.2485, 0.9132, 0.571], ["Cr", "2a", 0.3527, 0.4981, 0.0871], ["O", "2a", 0.1093, 0.9855, 0.7079], ["O", "2a", 0.1745, -0.0011, 0.357], ["O", "2a", 0.198, 0.3215, 0.0368], ["O", "2a", 0.2018, 0.6773, 0.0515], ["O", "2a", 0.2496, 0.6967, 0.5658], ["O", "2a", 0.494, 0.4908, 0.32], ["O", "2a", 0.4921, 0.0022, 0.0467]], "relaxed_in": "r²SCAN", "starting_structure": "a calculated one from the Alexandria database"}, "values": {"conductivity_W_per_m_K": null}, "ground_state": {"method": "r²SCAN", "program": "dft", "energy_above_hull_meV_per_atom": 41, "magnetic_order": "none"}, "notes_on_the_results": {"notes": ["The conductivity isn't settled, since at 600 K the calculated widths of its phonons are on average 53.1% of their frequencies, counting none as over 100%, and we trust this perturbation theory only up to 8%. Without four-phonon scattering, whose calculated rates are unsure once they are so high, the mean width would be 14.4%. The fitted force constants give no imaginary phonon.", "The solution itself came to 2.49 W/(m K), as a mean over directions. That and the figures below may be far off, and count as no values. In our tests, crystals that were too anharmonic mostly came out at 0.4 to 0.9 times their measured conductivities, but CuI at 4 times. The force constants were fitted to the forces in 142 randomly displaced supercells, with Born charges found by perturbation theory with r²SCAN.", "By direction, the solution came to 1.64 W/(m K) along a, 3.74 along b and 2.25 along c, and its principal values are 1.42, 2.30 and 3.74. The lowest lies 15° from the normal to b and c.", "The heat capacity is 2.17 MJ/(m³ K). In displacements as large as classical thermal motion's, the cubic forces are 21% of the harmonic ones. The strongest bonds set that figure, which says little of a loosely held atom. Over all the modes, most of which carry little heat, the phonons' widths are on average 53.1% of their frequencies, and would be 14.4% without four-phonon scattering. Four-phonon collisions make 70% of the scattering of those that carry the heat.", "Half of the heat is carried by phonons below 186 cm⁻¹, and nine tenths below 850, in a spectrum that reaches 1075 and whose widest gap runs from 578 to 824. Half is carried by free paths of over 0.13 nm, in modes that hold 4.8% of the heat capacity. Half is carried by phonons that are faster than 2.2 km/s, and half by those that live longer than 0.06 ps. These medians follow whichever modes still carry the heat, so more scattering can raise them. Those figures are of the mean over directions. In the worst one, half of the heat is carried by modes that hold 2.6% of the heat capacity, and the carriers' velocities have a median component that way of 1.3 km/s, and their lifetimes a median of 0.06 ps. In the best, those are 1.9%, 1.6 km/s and 0.06 ps.", "By frequency, in steps of 100 cm⁻¹ from zero, the shares of the heat are 6, 49, 26, 3, 3, 0, 0, 0, 7 and 2%, with 4% above 1000. By branch, counted from the lowest at each wavevector, the first 6 carry 3, 1, 0, 0, 0 and 0%, and the other 54 together 96%.", "These are the 8 modes with the largest shares of the heat on this mesh of 343 wavevectors, each with its number of equivalent wavevectors, its frequency, speed and lifetime, and their joint share: branch 1 at q = (0, 0, 1/7), ×2, 10 cm⁻¹, 1.8 km/s, 1.1 ps, 1.2%; branch 48 at q = (1/7, 1/7, 0), ×4, 851 cm⁻¹, 6.6 km/s, 0.07 ps, 1.0%; branch 48 at q = (0, 1/7, 1/7), ×4, 844 cm⁻¹, 6.0 km/s, 0.08 ps, 0.9%; branch 1 at q = (0, 1/7, 0), ×2, 9 cm⁻¹, 1.6 km/s, 0.81 ps, 0.7%; branch 48 at q = (1/7, 0, 0), ×2, 875 cm⁻¹, 8.5 km/s, 0.06 ps, 0.7%; branch 48 at q = (0, 0, 1/7), ×2, 864 cm⁻¹, 9.0 km/s, 0.05 ps, 0.6%; branch 58 at q = (0, 1/7, 1/7), ×4, 1017 cm⁻¹, 5.7 km/s, 0.07 ps, 0.6%; branch 16 at q = (0, 2/7, 2/7), ×4, 150 cm⁻¹, 4.1 km/s, 0.08 ps, 0.5%. The modes nearest Γ also stand for the longer waves that the mesh misses, so their shares, and those of the lowest frequencies, depend on the mesh. The four-phonon rates are sampled at random, so the lifetime and share of a mode that is scattered mostly that way can be far off.", "It would be 9% higher without four-phonon scattering, the same with one isotope of each element, and the same by relaxation times, which treat every collision as resisting the flow. Tunnelling between modes gives 99% of it, or 2.5 W/(m K), which is left out of the shares of the heat above. In grains of 100 nm, whose walls scatter every phonon, it is 2.49 W/(m K), or 100% as much. That includes 2.5 W/(m K) of tunnelling, which was calculated again with the walls' scattering added to the modes' widths. Of the heat in those grains, tunnelling aside, half is carried below 186 cm⁻¹ and nine tenths below 850, and the lowest three branches carry 4%. With tunnelling, the conductivity within such a grain is 1.64 W/(m K) along a, 3.74 along b and 2.25 along c. Tunnelling isn't calculated again for the mean values without four-phonon scattering and with one isotope of each element, but is held at 2.5 W/(m K).", "By the fitted force constants, the lowest optical mode at Γ is 32 cm⁻¹, with 82% of its kinetic energy on O (35% on O5 and 13% on O1) and 16% on Cr (13% on Cr1); and the lowest mode of the waves that double the cell, at q = (0, 0, 1/2), is 4 cm⁻¹, moving the atoms mostly along b, with 62% of its kinetic energy on O (20% on O2 and 14% on O5) and 31% on Cr (27% on Cr1). Under 40 cm⁻¹ the fit can be off by tens of cm⁻¹, and can hide a weak instability. A mode can be low because its atoms are heavy, so these shares needn't show which atom is held most loosely.", "At 600 K its phonons are strongly damped. Heat then also shifts their frequencies, which is left out, and can change the value by a third or more. The widths and the four-phonon share may be too high, and the conductivity too low, since the crystal has stiff bonds, with phonons up to 1075 cm⁻¹, and where such bonds swing, as in a molecular ion, this method can overstate four-phonon scattering.", "In its harmonic spectrum, by frozen waves, a mode at Γ or on the zone's boundary is too soft, beside the calculation's noise, to be sure of its frequency or that it's real."]}, "run_times": {"this_property": ["Drawing of randomly displaced supercells: 4 s on 4 vCPUs (AMD EPYC).", "r²SCAN single point, 112 runs: from 6 s (60 atoms, 6 k-points) to 58 s (100 atoms, 2×2×2 k-mesh) on 16 vCPUs, summing to 43 min.", "r²SCAN single point, 34 runs: from 28 s to 33 s (both of those: 60 atoms, 4 k-points) on 4 vCPUs (Intel Xeon), summing to 17 min.", "r²SCAN DFPT permittivity and Born charges with their ground state (20 atoms, 40 k-points, further k-points of its own for the field's response): 20 s on 16 vCPUs (Intel Xeon).", "phono3py and FourPhonon, phonon Boltzmann transport with three-phonon scattering and randomly sampled four-phonon processes, after a fit of force constants to given forces (20 atoms, 343 three-phonon q-points): 14 min on 16 vCPUs (AMD EPYC).", "Together these used 16 vCPU-hours."]}}